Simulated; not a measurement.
{"material": "amorphous SiO₂/largely crystalline HfO₂ with an oxide layer of 50% Mo and 50% Ti", "family": "dipole layers between amorphous silica and largely crystalline hafnia", "design": {"dopant": "Mo", "codopant": "Ti", "share": 50}, "added_cations_1e14_per_cm2": {"Mo": 3.63, "Ti": 3.63}, "method": "Learned potentials made this structure. NEP89 quenched the two films, and PET-MAD relaxed them, and then, with every mass set to 25 u, melted the middle of the stack at 5000 K, held it at 3200 K for 4.5 ps, cooled it to 1400 K in 9 ps and then to 100 K, and relaxed it. r²SCAN at 500 eV (PAW, Γ point, dipole correction) then relaxed it for up to 12 steps, towards 0.12 eV/Å. Atoms tagged 0 stayed where the potentials put them, and those tagged 2 moved as one body. The undoped stacks' and crystalline oxides' values were calculated beforehand in the DFT code, with the same PAW files. A threshold shift is the vacuum step of a blank, which is the same stack with a layer of HfO₂, less this stack's.", "check_against_measurements": "This method missed its check: for six elements, differences between mean shifts were 0.32 V off, where 0.25 was allowed and predicting no change gives 0.44. That supports a large change's direction, and not its size. The other quantities are unchecked. No measured shift was compared for Mo. Measured with Ti alone, in other stacks: about +0.25 V for 1 nm of its oxide (Maeng et al., Applied Physics Letters 96, 082905, 2010).", "limits": "There is no silicon channel, gate metal or fixed charge, and the layer was put at the interface by hand. The potentials have no explicit long-range electrostatics. PET-MAD's energies favour large dipoles more than r²SCAN's do, so it probably exaggerates differences between layers. The slab's free faces can set its gap. The melt's height is fixed by an assumed volume for each oxide, which the added thickness mostly repeats.", "note": "This is one small glass. Its step scatters from glass to glass by 0.6 to 1.2 V, depending on the layer, so only the mean of many is a prediction. A state's shares are as the DFT code divides it among the atoms, and another division would give other shares.", "zero_of_the_shifts": "The blank only adds HfO₂ to HfO₂, which should shift nothing, yet its vacuum step lies 0.26 ± 0.05 V from that of the stack with no layer, for an unknown cause. So the zero of these shifts is unsure by about that much, and those from the blank were mostly more negative than the measured ones.", "threshold_shift_of_all_cells_V": {"mean": -0.268, "standard_error": 0.067, "cells": 127, "mean_from_the_stack_with_no_layer": -0.002}, "r2SCAN": {"vacuum_step_hafnia_less_silica_eV": -2.735, "slab_gap_eV": 1.634, "highest_filled_state_shares": {"O": 0.96, "Si": 0.04, "Hf": 0.0, "Ti": 0.0, "Mo": 0.0}, "lowest_empty_state_shares": {"O": 0.35, "Si": 0.01, "Hf": 0.01, "Ti": 0.16, "Mo": 0.48}, "threshold_shift_V": 0.812, "largest_force_left_eV_per_angstrom": 0.108, "dopants": {"Mo": {"effective_coordination_number": 4.33, "oxygen_bond_angstrom": 1.812, "share_of_its_oxygens_on_Si": 0.16, "share_of_its_oxygens_on_Hf": 0.37}, "Ti": {"effective_coordination_number": 4.37, "oxygen_bond_angstrom": 1.858, "share_of_its_oxygens_on_Si": 0.29, "share_of_its_oxygens_on_Hf": 0.29}}, "Si_O_Si_bridges": 41, "oxygens_on_one_Si": 14, "O_O_bonds": 0}, "structure_from_the_learned_potentials": {"cell_angstrom": [10.5, 10.5, 30.0], "elements": "O O O O O Si O Si O O O O Si O Si O Si O Si O O O O Si O Si Si Si O Si O O O Si O Si Si O Si Si O O Si O O Si O Si O O O O O O O Si Si O O O O Si O O O O O O Si O O Si O O O O Hf O Hf Hf Hf Hf O O O O O O O Hf O O O O O O Hf O Hf Hf O O O O O O Hf O O O O Hf O Hf O O O Hf O Hf O O O O Hf O O O O O Hf Hf Hf O O Hf Hf O O Hf O Hf Hf Hf O O O Ti O O O Ti O O O O O Mo O Mo O O O O O O Mo Ti Mo Ti O O", "tags": "1110100010101001100111111110100100011111110100100011001110100000010000101121112222212122212111212212111121221121212122222211221222121111121121121111111111111111111111111111", "positions_angstrom": [[6.804, 1.464, 9.796], [2.362, 7.518, 9.817], [6.312, 4.951, 11.408], [7.817, 4.798, 8.113], [1.266, 5.42, 10.859], [1.522, 1.25, 6.362], [5.402, 3.393, 7.856], [4.64, 0.647, 6.494], [6.909, 9.255, 12.586], [2.52, 8.545, 5.542], [4.175, 4.375, 9.978], [1.077, 5.396, 6.843], [5.422, 0.664, 9.635], [9.558, 6.74, 8.074], [8.636, 4.002, 6.957], [9.303, 1.094, 9.156], [3.228, 0.094, 11.253], [3.071, 0.876, 6.248], [10.462, 2.067, 8.716], [2.611, 1.41, 16.921], [1.989, 7.376, 12.432], [7.522, 6.745, 9.781], [4.363, 1.921, 14.821], [2.815, 6.292, 13.273], [10.39, 3.788, 12.42], [1.305, 7.068, 10.961], [2.912, 1.417, 15.329], [1.106, 8.886, 6.26], [3.906, 5.605, 12.345], [4.436, 5.568, 5.861], [0.708, 10.421, 5.8], [0.568, 2.937, 9.969], [4.964, 9.688, 5.86], [10.241, 6.297, 6.655], [1.336, 2.779, 5.757], [5.643, 9.018, 11.64], [4.753, 4.508, 11.514], [5.569, 7.417, 11.373], [5.361, 2.97, 14.039], [8.264, 1.102, 10.385], [4.262, 1.242, 10.658], [9.364, 4.936, 10.166], [2.011, 4.146, 6.389], [8.456, 2.324, 11.448], [1.316, 8.785, 7.886], [4.153, 4.334, 8.341], [9.892, 1.247, 13.417], [5.995, 3.208, 6.332], [0.04, 7.7, 5.877], [4.352, 5.691, 7.482], [4.166, 9.568, 12.121], [8.649, 10.193, 11.021], [7.597, 3.036, 6.226], [9.241, 5.176, 5.988], [2.753, 10.028, 9.784], [0.151, 4.246, 10.846], [6.874, 6.466, 11.258], [9.753, 3.099, 7.698], [8.039, 6.823, 12.304], [5.626, 4.54, 5.467], [3.855, 8.33, 7.781], [4.02, 8.399, 6.152], [4.667, 7.1, 5.415], [5.421, 1.825, 5.728], [1.115, 1.322, 7.908], [5.761, 9.657, 10.123], [2.792, 3.655, 7.742], [5.012, 0.698, 8.078], [2.661, 8.774, 8.804], [3.067, 4.83, 5.347], [4.744, 3.238, 12.546], [8.626, 5.834, 9.043], [5.839, 0.386, 20.93], [5.905, 5.513, 20.97], [2.259, 2.094, 24.651], [2.542, 10.46, 14.64], [4.273, 9.523, 20.401], [3.682, 7.371, 19.923], [7.509, 8.491, 24.224], [2.257, 5.905, 23.129], [0.508, 8.492, 24.227], [0.509, 3.241, 24.226], [7.509, 7.018, 22.836], [9.336, 0.346, 20.946], [0.508, 9.743, 22.642], [5.957, 0.427, 16.923], [0.509, 1.77, 22.837], [5.759, 7.346, 24.65], [0.509, 4.493, 22.644], [9.118, 6.779, 19.233], [9.256, 9.785, 24.598], [2.046, 4.928, 20.428], [0.783, 7.384, 19.934], [3.394, 7.021, 14.658], [9.257, 2.094, 24.65], [9.439, 3.077, 20.767], [4.009, 8.491, 24.228], [7.507, 1.769, 22.836], [6.05, 4.74, 16.801], [5.758, 5.905, 23.128], [6.049, 8.239, 16.104], [9.026, 2.548, 17.374], [1.818, 5.161, 13.875], [7.407, 5.519, 18.937], [2.258, 7.345, 24.653], [9.077, 8.299, 20.676], [5.757, 0.656, 23.126], [9.258, 7.344, 24.652], [5.862, 8.269, 21.004], [0.691, 4.291, 16.088], [4.006, 4.491, 22.645], [0.299, 9.318, 20.546], [7.508, 9.742, 22.641], [8.888, 8.621, 12.114], [4.006, 9.741, 22.643], [9.966, 7.825, 17.765], [2.256, 9.786, 24.601], [2.257, 0.656, 23.127], [0.508, 7.019, 22.838], [9.258, 0.656, 23.125], [5.758, 2.095, 24.651], [5.757, 4.537, 24.603], [7.286, 2.598, 19.692], [9.121, 5.685, 20.989], [7.508, 3.241, 24.227], [4.008, 1.769, 22.838], [0.226, 0.085, 15.578], [4.008, 7.018, 22.84], [7.506, 4.492, 22.644], [2.255, 4.536, 24.604], [7.611, 4.366, 20.609], [9.258, 5.905, 23.128], [7.408, 9.478, 20.537], [5.567, 3.136, 17.752], [2.22, 6.304, 17.546], [2.066, 1.003, 18.838], [5.741, 6.842, 19.443], [9.258, 4.534, 24.6], [2.237, 9.722, 20.085], [9.153, 1.678, 19.322], [5.759, 9.787, 24.6], [0.951, 3.278, 20.882], [5.859, 1.466, 18.734], [4.008, 3.24, 24.228], [0.142, 10.385, 18.622], [5.399, 4.291, 15.001], [0.661, 2.469, 19.004], [0.729, 3.793, 14.178], [8.042, 5.074, 16.348], [5.024, 6.112, 17.715], [3.266, 8.834, 17.012], [2.225, 6.431, 19.432], [8.392, 9.548, 16.607], [10.368, 7.783, 10.978], [7.444, 8.02, 18.799], [9.378, 3.605, 14.685], [2.055, 1.634, 20.931], [0.814, 0.163, 13.817], [6.921, 2.456, 13.855], [9.535, 4.152, 16.774], [4.03, 0.87, 19.26], [1.9, 0.432, 12.162], [0.951, 8.135, 15.823], [10.495, 9.166, 13.369], [1.72, 2.26, 14.49], [9.94, 5.051, 18.265], [6.652, 9.305, 17.248], [10.161, 9.372, 16.948], [2.533, 7.532, 16.23], [8.641, 2.619, 13.21], [7.633, 0.241, 18.904], [5.345, 9.123, 18.697]]}, "structure_after_r2SCAN": {"cell_angstrom": [10.5, 10.5, 30.0], "elements": "O O O O O Si O Si O O O O Si O Si O Si O Si O O O O Si O Si Si Si O Si O O O Si O Si Si O Si Si O O Si O O Si O Si O O O O O O O Si Si O O O O Si O O O O O O Si O O Si O O O O Hf O Hf Hf Hf Hf O O O O O O O Hf O O O O O O Hf O Hf Hf O O O O O O Hf O O O O Hf O Hf O O O Hf O Hf O O O O Hf O O O O O Hf Hf Hf O O Hf Hf O O Hf O Hf Hf Hf O O O Ti O O O Ti O O O O O Mo O Mo O O O O O O Mo Ti Mo Ti O O", "tags": "1110100010101001100111111110100100011111110100100011001110100000010000101121112222212122212111212212111121221121212122222211221222121111121121121111111111111111111111111111", "positions_angstrom": [[6.846, 1.406, 9.784], [2.388, 7.499, 9.786], [6.379, 4.927, 11.355], [7.817, 4.798, 8.113], [1.321, 5.394, 10.813], [1.522, 1.25, 6.362], [5.402, 3.393, 7.856], [4.64, 0.647, 6.494], [6.952, 9.25, 12.561], [2.52, 8.545, 5.542], [4.189, 4.36, 9.965], [1.077, 5.396, 6.843], [5.456, 0.626, 9.612], [9.558, 6.74, 8.074], [8.636, 4.002, 6.957], [9.331, 1.032, 9.086], [3.292, 0.075, 11.218], [3.071, 0.876, 6.248], [10.462, 2.067, 8.716], [2.846, 1.401, 16.731], [2.076, 7.364, 12.368], [7.576, 6.779, 9.821], [4.584, 1.798, 14.652], [2.93, 6.301, 13.201], [10.425, 3.825, 12.381], [1.349, 7.036, 10.925], [3.113, 1.354, 15.142], [1.106, 8.886, 6.26], [3.99, 5.538, 12.315], [4.436, 5.568, 5.861], [0.708, 10.421, 5.8], [0.578, 2.917, 9.969], [4.964, 9.688, 5.86], [10.241, 6.297, 6.655], [1.336, 2.779, 5.757], [5.678, 8.998, 11.63], [4.828, 4.462, 11.456], [5.598, 7.392, 11.401], [5.515, 2.917, 13.902], [8.313, 1.029, 10.319], [4.312, 1.222, 10.639], [9.379, 4.936, 10.158], [2.011, 4.146, 6.389], [8.578, 2.277, 11.341], [1.316, 8.785, 7.886], [4.153, 4.334, 8.341], [10.041, 1.297, 13.323], [5.995, 3.208, 6.332], [0.04, 7.7, 5.877], [4.352, 5.691, 7.482], [4.202, 9.556, 12.112], [8.7, 10.138, 10.981], [7.597, 3.036, 6.226], [9.241, 5.176, 5.988], [2.762, 10.021, 9.782], [0.181, 4.252, 10.801], [6.91, 6.453, 11.279], [9.753, 3.099, 7.698], [8.06, 6.782, 12.353], [5.626, 4.54, 5.467], [3.855, 8.33, 7.781], [4.02, 8.399, 6.152], [4.667, 7.1, 5.415], [5.421, 1.825, 5.728], [1.115, 1.322, 7.908], [5.773, 9.614, 10.104], [2.792, 3.655, 7.742], [5.012, 0.698, 8.078], [2.661, 8.774, 8.804], [3.067, 4.83, 5.347], [4.855, 3.164, 12.435], [8.626, 5.834, 9.043], [6.116, 0.332, 20.664], [6.166, 5.454, 20.739], [2.543, 2.042, 24.385], [2.663, 10.408, 14.499], [4.523, 9.464, 20.156], [3.918, 7.343, 19.728], [7.792, 8.44, 23.958], [2.541, 5.854, 22.862], [0.792, 8.441, 23.96], [0.792, 3.19, 23.96], [7.792, 6.967, 22.57], [9.591, 0.273, 20.708], [0.791, 9.692, 22.375], [6.19, 0.347, 16.704], [0.793, 1.718, 22.57], [6.043, 7.295, 24.384], [0.793, 4.442, 22.377], [9.355, 6.702, 18.959], [9.54, 9.734, 24.331], [2.323, 4.888, 20.156], [1.074, 7.32, 19.69], [3.589, 7.085, 14.516], [9.541, 2.042, 24.384], [9.689, 3.015, 20.55], [4.293, 8.44, 23.961], [7.791, 1.717, 22.57], [6.208, 4.691, 16.621], [6.041, 5.854, 22.862], [6.211, 8.157, 15.861], [9.17, 2.411, 17.169], [1.918, 5.214, 13.86], [7.613, 5.474, 18.7], [2.542, 7.293, 24.386], [9.331, 8.22, 20.413], [6.041, 0.604, 22.859], [9.542, 7.293, 24.385], [6.134, 8.218, 20.765], [0.909, 4.105, 16.006], [4.29, 4.44, 22.379], [0.553, 9.234, 20.284], [7.791, 9.691, 22.374], [8.926, 8.572, 12.084], [4.29, 9.69, 22.376], [10.246, 7.785, 17.574], [2.539, 9.735, 24.334], [2.541, 0.605, 22.86], [0.792, 6.968, 22.571], [9.542, 0.605, 22.859], [6.042, 2.044, 24.384], [6.041, 4.486, 24.336], [7.54, 2.529, 19.467], [9.396, 5.622, 20.722], [7.792, 3.189, 23.96], [4.292, 1.718, 22.571], [0.398, 0.164, 15.505], [4.292, 6.966, 22.574], [7.79, 4.441, 22.377], [2.539, 4.484, 24.337], [7.876, 4.307, 20.351], [9.542, 5.854, 22.861], [7.681, 9.412, 20.281], [5.785, 3.072, 17.563], [2.386, 6.306, 17.261], [2.313, 0.935, 18.614], [5.976, 6.79, 19.224], [9.541, 4.483, 24.333], [2.487, 9.688, 19.908], [9.398, 1.612, 19.109], [6.042, 9.735, 24.333], [1.202, 3.258, 20.591], [6.114, 1.391, 18.501], [4.292, 3.189, 23.961], [0.39, 10.316, 18.415], [5.498, 4.244, 14.851], [0.886, 2.396, 18.759], [0.923, 3.764, 14.124], [8.193, 4.966, 16.192], [5.164, 6.037, 17.559], [3.29, 8.923, 16.918], [2.503, 6.385, 19.153], [8.592, 9.406, 16.325], [10.399, 7.72, 10.978], [7.676, 7.96, 18.528], [9.557, 3.586, 14.609], [2.354, 1.66, 20.667], [0.91, 0.167, 13.698], [7.092, 2.474, 13.73], [9.686, 4.009, 16.584], [4.288, 0.766, 19.011], [1.943, 0.433, 12.088], [1.07, 8.132, 15.556], [10.507, 9.199, 13.311], [1.954, 2.243, 14.305], [10.11, 4.937, 18.074], [6.859, 9.208, 16.996], [10.359, 9.346, 16.723], [2.666, 7.613, 16.036], [8.796, 2.673, 13.056], [7.898, 0.161, 18.648], [5.551, 9.008, 18.438]]}, "run_times": ["melt and quench of 2 cells with the learned potential PET-MAD, 64 runs (172 atoms): 2,129 to 6,232 s each on 4 vCPUs (AMD EPYC, Intel Xeon).", "r²SCAN relaxation, 128 runs (172 atoms): 163 to 1,168 s each on 16 vCPUs (AMD EPYC, Intel Xeon).", "HSE06 single point, 4 runs (172 atoms): 788 to 1,011 s each on 16 vCPUs (AMD EPYC)."]}